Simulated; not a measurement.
{"reaction": "ZrCl(OiPr)3 → ZrCl(OiPr)2 + OiPr", "what": "Loss of OiPr from chlorotriisopropoxozirconium as a radical, in the gas", "ligands": {"OiPr": "isopropoxo"}, "about": "Each species is calculated as one uncharged molecule in vacuum, in its lowest form found, whatever its form in a real solid, liquid or vapour. Molecules are chosen to fill series, and some have never been made.", "series": ["Loss of OiPr from MCl(OiPr)3 as a radical, in the gas", "Loss of X from ZrClX3 as a radical, in the gas", "Loss of OiPr from Zr(OiPr)3Z as a radical, in the gas", "Loss of OiPr from Zr(OiPr)ₙCl₄₋ₙ as a radical, in the gas"], "method": {"program": "The DFT code, in Gaussian basis sets, with all electrons and scalar relativity (X2C).", "structures": "Shapes, conformers and spins were searched with the learned potential OrbMol-v2. The lowest few of each spin were then relaxed in PBE0-D3(BJ), which also gave the harmonic vibrations. That used x2c-TZVPPall on C and H, and the energies' basis on other atoms.", "energies": "Single points on those structures, each with a search for lower electronic states, in x2c-TZVPPall (quadruple zeta from K on) with added diffuse functions, and with no counterpoise correction. Open shells are unrestricted, and so is a singlet where that lowers it. Each species has the spin that is lowest in ωB97M-V, which is the main method. ωB97M(2) is a double hybrid. Its second-order term can fail badly for a partly filled d shell, above all in the first row.", "CCSD(T)": "On restricted Hartree–Fock orbitals, in x2c-TZVPPall, plus MP2's change on going to x2c-QZVPPall with added diffuse functions. Hf to Hg instead have cc-pwCVTZ-PP and cc-pwCVQZ-PP, with core potentials. The valence is correlated, with any shells just under it, and the rest is frozen. It isn't extrapolated to a complete basis.", "thermal_terms": "An ideal gas at 1 bar, of rigid rotors with PBE0-D3(BJ)'s unscaled harmonic vibrations. The entropy of modes under about 100 cm⁻¹ is damped by Grimme's formula. Only one conformer counts, so entropies and free energies of floppy molecules are rough. All the methods share these terms, and the spin–orbit shift.", "charges_and_bond_orders": "Intrinsic charges and spin populations come from the DFT code's own form of intrinsic atomic orbitals, and bond orders are Wiberg–Mayer indices in similar orbitals.", "spin_orbit_coupling": "Its shift is that of self-consistent two-component PBE0, in a triple-zeta basis with spin–orbit core potentials on heavy atoms. A light degenerate radical has its first-order lowering instead, and a free F, Cl or Br atom has its hydride's shift plus that lowering (an atom's from the DFT code's built-in PBE atom)."}, "check_against_measurements": "This reaction counts as unchecked, as the check had too few cases like it. On 30 measured transition metals' bond enthalpies (nearly all to F, Cl or methyl, and none of them to Zr or Hf), ωB97M-V is off by a mean of 18 kJ/mol (4.8%), and passes the marks that were set beforehand.", "check_of_the_search": "Of 139 random reactions that were searched again, with 2.5 times the effort and other random starts, 0 of 263 species and 2 of 32 saddles came out over 4 kJ/mol lower. The largest fall in a barrier was 41 kJ/mol (13%). The reaction enthalpies moved by a mean of 0.1 kJ/mol (0.04%). That leaves out 1 whose repeat hadn't ended.", "products_less_reactants": {"enthalpy_at_298_K_kJ_per_mol": {"ωB97M-V": 484.0, "PBE0-D3(BJ)": 468.9, "r²SCAN-D4": 463.4, "ωB97M(2)": 488.1, "CCSD(T)": 493.4}, "agreement": "The 5 values agree on its sign. They span 30 kJ/mol, or 6% of ωB97M-V's.", "its_parts_kJ_per_mol": {"ωB97M-V electronic energy": 494.3, "spin–orbit shift": -0.1, "PBE0-D3(BJ) zero-point energy": -10.1, "heating to 298 K": -0.1}, "PBE0-D3(BJ)_entropy_at_298_K_J_per_mol_K": 192, "ωB97M-V_Gibbs_energy_at_1_bar_kJ_per_mol": {"298 K": 427, "500 K": 385, "700 K": 343}, "D3(BJ)_dispersion's_part_of_PBE0's_value_kJ_per_mol": 17.2}, "the_broken_bond_in_PBE0-D3(BJ)": {"ligand": "OiPr", "distances_Å": {"Zr–O": 1.907}, "bond_order": 1.02, "relaxed_force_constant_N_per_m": 388, "ligand's_intrinsic_charge_e": -0.35, "ligand's_Bader_charge_e": -0.62, "electronic_energy_to_part_the_unrelaxed_fragments_kJ_per_mol": 512, "their_relaxation_afterwards_kJ_per_mol": {"the rest": -29, "the ligand": -5}}, "ceilings_on_the_rate": {"method": "A rough ceiling, as no path was searched: the equilibrium constant, times the rate at which the two products would rejoin if every collision of hard spheres 5 Å across did so, and at most kT/h. A barrier to rejoining, a change of spin or the need to line up makes the real rate lower, perhaps by powers of ten. It's the forward rate alone, in the high-pressure limit, so a small molecule at a reactor's pressure can be far slower, and a surface far faster. The rates aren't checked against measurements, and an error of 10 kJ/mol changes one 8-fold at 300 °C. The methods share their entropies, whose error can be tenfold too, and isn't in the spread.", "200 °C": {"log10_of_the_rate_per_s": {"ωB97M-V": -33.4, "PBE0-D3(BJ)": -31.7, "r²SCAN-D4": -31.1, "ωB97M(2)": -33.8, "CCSD(T)": -34.4}, "spread_across_methods_in_powers_of_ten": 3.3, "in_ωB97M-V": {"set_by": "the products' parting", "ΔH_kJ_per_mol": 482, "log10_of_the_prefactor_of_exp(−ΔH/RT)_per_s": 19.9}}, "300 °C": {"log10_of_the_rate_per_s": {"ωB97M-V": -24.0, "PBE0-D3(BJ)": -22.6, "r²SCAN-D4": -22.1, "ωB97M(2)": -24.4, "CCSD(T)": -24.8}, "spread_across_methods_in_powers_of_ten": 2.7, "in_ωB97M-V": {"set_by": "the products' parting", "ΔH_kJ_per_mol": 481, "log10_of_the_prefactor_of_exp(−ΔH/RT)_per_s": 19.9}}, "400 °C": {"log10_of_the_rate_per_s": {"ωB97M-V": -17.4, "PBE0-D3(BJ)": -16.2, "r²SCAN-D4": -15.8, "ωB97M(2)": -17.7, "CCSD(T)": -18.1}, "spread_across_methods_in_powers_of_ten": 2.3, "in_ωB97M-V": {"set_by": "the products' parting", "ΔH_kJ_per_mol": 480, "log10_of_the_prefactor_of_exp(−ΔH/RT)_per_s": 19.8}}}, "species": [{"species": "ZrCl(OiPr)3", "name": "chlorotriisopropoxozirconium", "formula": "C9H21ClO3Zr", "spin": "singlet", "starts_relaxed": {"by the learned potential": 48, "by DFT, until clearly higher": 2}, "in_PBE0-D3(BJ)": {"bonds_to_the_centre": [{"ligand": "Cl", "count": 1, "distances_Å": {"Zr–Cl": 2.398}, "bond_order": 0.83, "relaxed_force_constant_N_per_m": 195, "ligand's_intrinsic_charge_e": -0.48}, {"ligand": "OiPr", "count": 3, "distances_Å": {"Zr–O": 1.906}, "bond_order": 1.02, "relaxed_force_constant_N_per_m": 388, "ligand's_intrinsic_charge_e": -0.35}], "angles_degrees": {"Cl–Zr–O": [110], "O–Zr–O": [109]}, "centre's_charge_e": {"intrinsic": 1.51, "Bader": 2.58}, "dipole_moment_D": 4.29, "highest_filled_level_eV": -7.89, "orbital_gap_eV": 7.52, "zero_point_energy_kJ_per_mol": 774.7, "entropy_at_298_K_J_per_mol_K": 639, "strongest_harmonic_infrared_bands_[cm⁻¹,km/mol]": [[1048, 377], [1177, 462], [1196, 542], [1242, 245], [3131, 163]], "atoms_Å": "Zr 0.000 0.000 0.000; Cl 0.799 1.978 1.096; C -1.659 -3.068 1.970; C -0.208 -2.628 1.977; C 0.717 -3.689 1.417; O -0.069 -1.442 1.244; H -1.796 -3.961 2.583; H -1.977 -3.299 0.950; H -2.302 -2.278 2.360; H 0.089 -2.407 3.010; H 1.749 -3.336 1.415; H 0.665 -4.602 2.013; H 0.435 -3.931 0.390; C -4.020 -0.279 -0.250; C -3.035 0.295 -1.249; C -3.022 -0.476 -2.554; O -1.749 0.305 -0.693; H -5.037 -0.247 -0.648; H -3.768 -1.318 -0.027; H -3.996 0.289 0.681; H -3.308 1.338 -1.456; H -2.290 -0.052 -3.243; H -2.759 -1.521 -2.371; H -4.004 -0.447 -3.030; C 2.444 -2.359 -2.136; C 1.884 -1.001 -2.512; C 0.995 -1.066 -3.738; O 1.167 -0.469 -1.433; H 3.062 -2.283 -1.240; H 3.055 -2.763 -2.945; H 1.631 -3.060 -1.935; H 2.719 -0.318 -2.716; H 1.553 -1.431 -4.602; H 0.598 -0.078 -3.976; H 0.154 -1.741 -3.559"}}, {"species": "ZrCl(OiPr)2", "name": "chlorodiisopropoxozirconium", "formula": "C6H14ClO2Zr", "spin": "doublet", "⟨S²⟩_in_ωB97M-V": 0.751, "starts_relaxed": {"by the learned potential": 36, "by DFT, until clearly higher": 3}, "in_PBE0-D3(BJ)": {"bonds_to_the_centre": [{"ligand": "Cl", "count": 1, "distances_Å": {"Zr–Cl": 2.388}, "bond_order": 0.85, "relaxed_force_constant_N_per_m": 195, "ligand's_intrinsic_charge_e": -0.48}, {"ligand": "OiPr", "count": 2, "distances_Å": {"Zr–O": 1.9}, "bond_order": 1.07, "relaxed_force_constant_N_per_m": 394, "ligand's_intrinsic_charge_e": -0.33}], "angles_degrees": {"Cl–Zr–O": [122], "O–Zr–O": [117]}, "centre's_charge_e": {"intrinsic": 1.13, "Bader": 2.0}, "centre's_intrinsic_spin_population": 1.05, "dipole_moment_D": 4.12, "highest_filled_level_eV": -4.86, "orbital_gap_eV": 3.37, "zero_point_energy_kJ_per_mol": 516.7, "entropy_at_298_K_J_per_mol_K": 531, "strongest_harmonic_infrared_bands_[cm⁻¹,km/mol]": [[1046, 206], [1173, 324], [1193, 166], [1216, 287], [3136, 105]], "atoms_Å": "Zr 0.000 0.000 0.000; Cl 1.290 0.469 1.954; C -2.856 1.290 -2.414; C -2.700 1.632 -0.946; C -3.902 1.214 -0.124; O -1.546 1.014 -0.436; H -1.970 1.592 -2.975; H -2.993 0.213 -2.537; H -3.723 1.798 -2.840; H -2.560 2.715 -0.844; H -3.752 1.460 0.928; H -4.802 1.723 -0.474; H -4.059 0.136 -0.207; C -0.289 -2.085 -3.354; C 0.691 -2.330 -2.224; C 0.557 -3.718 -1.632; O 0.501 -1.370 -1.216; H -0.123 -2.792 -4.169; H -1.314 -2.208 -2.995; H -0.179 -1.073 -3.746; H 1.713 -2.203 -2.603; H -0.453 -3.865 -1.243; H 1.265 -3.857 -0.814; H 0.749 -4.479 -2.390"}}, {"species": "OiPr", "name": "isopropoxyl radical", "formula": "C3H7O", "smiles": "CC(C)[O]", "spin": "doublet", "⟨S²⟩_in_ωB97M-V": 0.754}], "run_times": ["search over shapes, conformers and spins, with the learned potential OrbMol-v2, 3 runs (11 to 35 atoms): 14 to 302 s each on 4 vCPUs (AMD EPYC).", "PBE0-D3(BJ) relaxations and vibrations, in the DFT code, 2 runs (24 to 35 atoms): 624 to 631 s each on 16 vCPUs (AMD EPYC).", "single points in four functionals, with PBE0's charges and bond orders, in the DFT code, 2 runs (24 to 35 atoms): 255 to 288 s each on 16 vCPUs (AMD EPYC).", "PBE0-D3(BJ) relaxations and vibrations, in the DFT code (11 atoms): 35 s on 4 vCPUs (AMD EPYC).", "single points in four functionals, with PBE0's charges and bond orders, in the DFT code (11 atoms): 49 s on 4 vCPUs (AMD EPYC).", "PBE0 single points without and with spin–orbit coupling, in the DFT code (35 atoms): 38 s on 16 vCPUs (AMD EPYC).", "CCSD(T) in a triple-zeta basis, and MP2 in a quadruple-zeta one, in the DFT code, 2 runs (24 to 35 atoms): 74 to 76 s each on one H200.", "PBE0 single points without and with spin–orbit coupling, in the DFT code (24 atoms): 663 s on 8 vCPUs (Intel Xeon).", "PBE0 single points without and with spin–orbit coupling, in the DFT code (11 atoms): 33 s on 4 vCPUs (AMD EPYC).", "CCSD(T) in a triple-zeta basis, and MP2 in a quadruple-zeta one, in the DFT code (11 atoms): 95 s on 8 vCPUs (AMD EPYC).", "PBE0-D3(BJ) single points of the two unrelaxed fragments, in the DFT code (24 atoms): 70 s on 8 vCPUs (Intel Xeon)."]}